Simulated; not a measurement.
{"formula": "ScRhCu2", "space_group": "P4/mmm", "property": "relaxed structure and formation energy", "method": {"name": "r²SCAN", "program": "dft", "known_error": "On alloys and other crystals with few anions or none in our tests, it missed measured formation enthalpies by 0.05 eV per atom and volumes by 1.5% on average. Its competing phases and elements may have used any of our builds. Put on one zero, their energies agreed within 0.13 meV per atom in nine of ten, but about one magnetic run in fifty ended in another state."}, "notes": ["A learned potential took the relaxation's first steps, and DFT finished it. No distortion of lower symmetry was looked for, except any that an order of spins or orbitals brings, so the crystal may be unstable against one.", "The hull is built from a list of measured and predicted phases of these elements, in the same method. Most of those were relaxed by a learned potential and then loosely by DFT, which in a few left the potential's cell as it was.", "In our tests the cohesive energies of 22 transition metals missed by 0.4 eV per atom on average, and a compound carries its elements' errors in proportion.", "The states at the Fermi level are averaged over about 0.1 eV.", "The formation energy is relative to hcp Sc (ferromagnetic in r²SCAN, unlike the real metal; the moments lower that metal by about 40 meV per Sc atom), fcc Rh and fcc Cu.", "Our list of phases has no other structure of this formula, so none was compared."], "values": {"formation_energy_eV_per_atom": -0.477, "energy_above_hull_meV_per_atom": 60, "cohesive_energy_eV_per_atom": 4.79, "band_gap_eV": 0.0, "states_at_fermi_level_per_eV_per_atom": 0.17, "unenhanced_sommerfeld_coefficient_mJ_per_K2_per_mol_of_atoms": 0.4, "density_g_per_cm3": 8.19, "volume_Å3_per_atom": 13.94, "magnetic_order": "none", "dimensions_of_bonding": 3, "is_polar": false, "nearest_neighbours_Å": {"Cu–Cu": 2.63, "Sc–Rh": 2.63}, "neighbours": {"Sc": "4 Rh at 2.63 Å and 8 Cu at 2.75 Å [cuboctahedron]", "Rh": "4 Sc at 2.63 Å and 8 Cu at 2.75 Å [cuboctahedron]", "Cu": "4 Cu at 2.63 Å, 4 Sc at 2.75 Å and 4 Rh at 2.75 Å [cuboctahedron]"}, "shortest_distances_of_other_pairs_Å": {"Sc–Sc": 3.71, "Rh–Rh": 3.71}, "lowest_mixture_of_other_formulas": [{"formula": "ScRh", "space_group": "Pm-3m", "share_of_atoms": 0.5, "formation_energy_eV_per_atom": -1.075, "structure_is_from": "the Materials Project"}, {"formula": "Cu", "share_of_atoms": 0.5}], "energy_above_that_mixture_meV_per_atom": 60}, "structure": {"cell": {"a": 3.713, "c": 4.044}, "sites": [["Sc", "1a", 0, 0, 0], ["Rh", "1c", 0.5, 0.5, 0], ["Cu", "2e", 0, 0.5, 0.5]], "relaxed_in": "r²SCAN", "before_relaxation": {"source": "a calculated one from the Alexandria database", "space_group": "P4/mmm", "cell": {"a": 3.747, "c": 4.11}, "sites": [["Sc", "1a", 0, 0, 0], ["Rh", "1c", 0.5, 0.5, 0], ["Cu", "2e", 0, 0.5, 0.5]]}}, "notes_on_the_results": {"notes": ["No lower state came from starting with parallel spins.", "Its electrons could fill whole bands, but these overlap the next by at least 1.53 eV."]}, "run_times": {"relaxation_and_ground_state": ["The learned potential PET-MAD, first guess at the structure, which DFT may not use (4 atoms): 17 s on 4 vCPUs (AMD EPYC).", "r²SCAN single point, 4 runs (4 atoms): from 6 s (588 k-points, light settings) to 8 s (588 k-points, spin-polarised, light settings) on 4 vCPUs (Intel Xeon), summing to 29 s.", "r²SCAN relaxation (4 atoms, 686 k-points, 5 steps): 15 s on 4 vCPUs (Intel Xeon).", "r²SCAN relaxation (4 atoms, 3,564 k-points, 5 steps): 14 s on 16 vCPUs (Intel Xeon).", "r²SCAN single point with band energies (4 atoms, 768 k-points, bands at 342 k-points): 10 s on 4 vCPUs (Intel Xeon).", "Together these used 8.5 vCPU-minutes."]}}